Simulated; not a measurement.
{"kind": "a ferroelectric domain wall's energy and its barrier to moving", "material": "CdS", "phase": "wurtzite (P6₃mc), whose non-polar parent has flat hexagonal layers. That phase is assumed, and needn't be the stable one, nor switch in practice", "condition": "on its own relaxed lattice", "wall": "180° wall on (11-20), the armchair inversion boundary", "method": "Plane-wave PAW DFT at 0 K, with no applied field and no zero-point energy, in our DFT code, whose builds are named with the runs below. The main method is r²SCAN+rVV10, on whose forces the structures were relaxed. The periodic cell has 60 sites and two walls, and is 31 Å long. Its first two vectors are the single domain's, and its third was free. The two domains were joined at a plane and relaxed, from 3 starts. The learned potential PET-MAD then relaxed 15 shaken or shifted copies of one wall, and DFT tried 1 of the other forms that it found. The step is a climbing elastic band of 7 images, on which one wall moves by 2.07 Å to its next like place, everywhere at once. PET-MAD relaxed 4 starting paths, and DFT 1 of them, with steps that the potential proposed. All that was done again in r²SCAN and PBEsol, each from its own relaxed crystal. The values in LDA and HSE06 are single points on the main method's structures, stretched to each one's own lattice, which tend to agree better than separate relaxations would. Our DFT code's energies are on a 3×3×1 k-mesh through Γ, where the relaxations had it shifted, at a cutoff of 390 eV (300 in HSE06). Its search for lower electronic states was on for each of those points, which were closed shells, without spin. A real wall moves far more easily, by small nuclei and with the help of heat.", "numerical_checks": "In a few early wurtzites and PbTiO₃, VASP's wall energies and barriers on the same structures lay within 3% of these. In 19 walls a search three times as wide changed no energy by over 0.1%, and lowered no barrier by over 3.4 mJ/m² (7%). In short cells of 17 wurtzites and PbTiO₃ the RPA's wall energies lay 3 to 14% over r²SCAN's, and its barriers within 9%. In AgI, CuI and CuBr its energies were 25 to 290% higher, and its barriers up to 41%. In nine fluorites its energies lay within 3%, but for the Pbca wall's, which were about 10 mJ/m² (35 to 71%) lower, and its barriers were up to 54% higher. In longer cells GaN's values moved by under 1%, and the energy and barrier of PbTiO₃'s 90° wall by 1.5 and 11%.", "series": ["Domain walls in CdS, on its own relaxed lattice, changing the wall", "The 180° wall on (11-20), the armchair inversion boundary, in bulk CdS that is strained across its polar axis, changing the biaxial strain", "The 180° wall on (11-20), the armchair inversion boundary, in crystals of the wurtzite family on their own lattices, changing the crystal"], "lab_check": "No measured barrier or binding energy was found, nor any directly measured wall energy, so those are unchecked. The main method met five of six marks on walls' structure and gap, which were set beforehand. At GaN's (10-10) wall one domain's Ga layers lie 7.5 pm along c from the other's N layers, against a measured 8 ± 1 (7% less), and the wall expands by 4.7 pm, against 0 ± 4, which is the miss (1.7% of the planes' spacing; Labat et al., doi:10.1021/acsnano.5b03857). That plane is lower than (11-20), as is seen. The gap there is unchanged within 0.4%, where luminescence suggests a fall of 0.55% (arXiv:1607.04036). That met its mark only barely, so small changes of a gap shouldn't be trusted. In GaN with 31% Sc, the steps between facing columns are 2% larger for the metals, and 15% smaller for N, than those imaged in a film that its authors modelled at that share (arXiv:2312.08645).", "wall_energy_mJ_per_m2": {"r²SCAN+rVV10": 138.6, "r²SCAN": 121.3, "PBEsol": 120.7, "LDA": 143.3, "HSE06": 109.9}, "barrier_to_one_step_mJ_per_m2": {"r²SCAN+rVV10": 95.7, "r²SCAN": 94.1, "PBEsol": 101.9, "LDA": 111.5, "HSE06": 95.3}, "agreement": "The methods agree on the sign of the wall's energy, and span 23% of the largest value. The methods agree on the sign of the barrier, and span 16% of the largest value.", "frame": "The wall lies in the xy plane, with the domain A above it and B below, and a step moves it upwards, so that B grows. From the non-polar parent, A's cations are shifted against its anions towards +x, and B's towards −x, and at a 90° wall both towards +z as well. A row is a line of atoms along x.", "in_r²SCAN+rVV10": {"single_domain": {"lattice_Å": {"a": 4.144, "c": 6.736}, "change_of_polarisation_as_the_wall_passes_by_Berry_phases_µC_per_cm2": 105.7}, "expansion_across_the_wall_pm": 12, "offset_of_A's_cation_lattice_from_B's_along_x_and_y_pm": [105, 0], "rows_across_the_wall": {"columns": "element, height above the wall (Å), shift along x (Å) from the middle of its three anions in the basal plane and the two along c", "rows": ["Cd -7.3 -0.829", "Cd -7.3 -0.829", "Cd -5.2 -0.833", "Cd -5.2 -0.833", "Cd -3.1 -0.825", "Cd -3.1 -0.825", "Cd -1.0 -0.681", "Cd -1.0 -0.681", "Cd 1.0 0.681", "Cd 1.0 0.681", "Cd 3.1 0.826", "Cd 3.1 0.826", "Cd 5.2 0.833", "Cd 5.2 0.833", "Cd 7.3 0.830", "Cd 7.3 0.830"]}, "bonds_and_charges": {"about": "An ion's neighbours are the counter-ions within 1.27 times the mean of its three shortest bonds.", "in_a_domain": {"Cd": {"ions_by_number_of_neighbours": {"4": 2}, "shortest_mean_longest_bond_Å": [2.532, 2.534, 2.538], "least_and_most_Bader_charge": [0.94, 0.94]}, "S": {"least_and_most_Bader_charge": [-0.94, -0.94]}}, "within_2.9_Å_of_the_wall": {"Cd": {"ions_by_number_of_neighbours": {"4": 4}, "shortest_mean_longest_bond_Å": [2.501, 2.538, 2.58], "least_and_most_Bader_charge": [0.94, 0.94]}, "S": {"least_and_most_Bader_charge": [-0.95, -0.95]}}, "the_same_at_the_top_of_the_step": {"Cd": {"ions_by_number_of_neighbours": {"3": 1, "4": 5}, "shortest_mean_longest_bond_Å": [2.485, 2.527, 2.647], "least_and_most_Bader_charge": [0.94, 0.95]}, "S": {"least_and_most_Bader_charge": [-1.0, -0.93]}}}, "step": {"wall's_area_in_the_cell_Å2": 48.3, "images'_energies_meV": [0, 78, 232, 289, 211, 289, 232, 78, 0], "share_of_the_step's_dipole_by_formal_charges": [0.0, 0.09, 0.21, 0.32, 0.5, 0.68, 0.8, 0.92, 1.0], "furthest_move": "Cd, by 1.02 Å", "order": "The cell's 2 moving rows go one after another.", "field_that_would_tilt_every_image_below_the_start_to_first_order_MV_per_cm": 17.0}}, "in_r²SCAN": {"lattice_Å": {"a": 4.163, "c": 6.768}, "change_of_polarisation_as_the_wall_passes_by_Berry_phases_µC_per_cm2": 104.7}, "in_PBEsol": {"lattice_Å": {"a": 4.124, "c": 6.711}, "change_of_polarisation_as_the_wall_passes_by_Berry_phases_µC_per_cm2": 106.8}, "band_edges": {"about": "On the k-mesh, with the potentials lined up in the middles of the domains.", "r²SCAN+rVV10": {"gap_of_a_single_domain_eV": 1.613, "gap_of_the_cell_with_walls_eV": 1.632, "shifts_of_its_valence_and_conduction_edges_eV": [0.01, 0.03]}, "HSE06": {"gap_of_a_single_domain_eV": 2.181, "gap_of_the_cell_with_walls_eV": 2.205, "shifts_of_its_valence_and_conduction_edges_eV": [0.01, 0.04]}}, "structure_in_r²SCAN+rVV10": {"about": "The atoms within 5.5 Å of the plane where the domains were joined, in Å.", "cell": [[6.736, 0.0, 0.0], [0.0, 7.177, 0.0], [0.0, 3.588, 31.325]], "atoms": ["Cd -0.537 2.286 -5.241", "Cd 2.831 4.653 -5.241", "S 0.295 4.676 -5.231", "S 3.663 2.263 -5.231", "Cd -0.529 5.880 -3.155", "Cd 2.839 1.059 -3.155", "S 0.304 1.088 -3.173", "S 3.672 5.851 -3.173", "Cd -0.514 2.321 -1.139", "Cd 2.854 4.618 -1.139", "S 0.276 4.693 -1.084", "S 3.644 2.246 -1.084", "Cd 0.496 5.909 1.151", "Cd 3.864 1.030 1.151", "S -0.294 1.104 1.095", "S 3.074 5.835 1.095", "Cd 0.511 2.291 3.166", "Cd 3.879 4.648 3.166", "S -0.322 4.676 3.186", "S 3.046 2.263 3.186", "Cd 0.518 5.873 5.256", "Cd 3.886 1.066 5.256", "S -0.313 1.087 5.241", "S 3.055 5.852 5.241"]}, "run_times": ["r²SCAN+rVV10 relaxation of the unit cell in our DFT code, with starts or steps proposed by the learned potential PET-MAD, and its Berry phases (4 atoms): 83 s on 8 vCPUs (Intel Xeon).", "r²SCAN+rVV10 relaxations and elastic bands of a clean wall in our DFT code, with starts or steps proposed by the learned potential PET-MAD (60 atoms): 395 s on 16 vCPUs (AMD EPYC).", "r²SCAN+rVV10 single points in our DFT code, with a search for lower electronic states (60 atoms): 50 s on 16 vCPUs (AMD EPYC).", "LDA relaxation of the unit cell in our DFT code, with starts or steps proposed by the learned potential PET-MAD, and its Berry phases (4 atoms): 25 s on 8 vCPUs (AMD EPYC).", "LDA single points in our DFT code, with a search for lower electronic states (60 atoms): 49 s on 16 vCPUs (Intel Xeon).", "HSE06 relaxation of the unit cell in our DFT code, with starts or steps proposed by the learned potential PET-MAD (4 atoms): 45 s on 8 vCPUs (Intel Xeon).", "HSE06 single points in our DFT code, with a search for lower electronic states (60 atoms): 26 s on one H100.", "r²SCAN relaxation of the unit cell in our DFT code, with starts or steps proposed by the learned potential PET-MAD, and its Berry phases (4 atoms): 82 s on 8 vCPUs (Intel Xeon).", "r²SCAN relaxations and elastic bands of a clean wall in our DFT code, with starts or steps proposed by the learned potential PET-MAD (60 atoms): 486 s on 16 vCPUs (AMD EPYC).", "r²SCAN single points in our DFT code, with a search for lower electronic states (60 atoms): 325 s on 16 vCPUs (Intel Xeon).", "PBEsol relaxation of the unit cell in our DFT code, with starts or steps proposed by the learned potential PET-MAD, and its Berry phases (4 atoms): 18 s on 8 vCPUs (AMD EPYC).", "PBEsol relaxations and elastic bands of a clean wall in our DFT code, with starts or steps proposed by the learned potential PET-MAD (60 atoms): 312 s on 16 vCPUs (AMD EPYC).", "PBEsol single points in our DFT code, with a search for lower electronic states (60 atoms): 46 s on 16 vCPUs (Intel Xeon)."]}